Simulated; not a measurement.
{"series": "Exchange of X in NbX5 with NH3, in the gas", "what_changes": "the ligand X", "about": "These values are gathered from the members' own records, and the series may have further members that aren't given here. A pair of members is compared in the methods that have both. The methods disagree on it if two put it in opposite orders, each by more than any stated margin, and it's otherwise too close to tell if one is within that margin. Signs are counted likewise. A percentage is null where the mean size is within the margin. Agreement between methods doesn't show that they're right.", "quantities": [{"quantity": "the reaction's enthalpy at 298 K, in kJ/mol", "methods_and_checks": ["Single points, in Gaussian bases, on PBE0-D3(BJ) structures, with shared vibrational and spin–orbit terms. CCSD(T) is in a triple-zeta basis, with MP2's correction to quadruple zeta. A member may never have been made. The check that follows covers only the members that are marked as within it. On 30 measured exchange enthalpies (nearly all the mean, per ligand, of replacing all of a centre's halides, methyls or hydrides with HF or water), ωB97M-V is off by a mean of 5 kJ/mol (11%), and passes the marks that were set beforehand."], "members": [{"member": "NbH5 (X = H)", "ωB97M-V": -136.6, "PBE0-D3(BJ)": -139.2, "r²SCAN-D4": -148.9, "ωB97M(2)": -147.2, "CCSD(T)": -146.2}, {"member": "NbMe5 (X = Me)", "ωB97M-V": -104.5, "PBE0-D3(BJ)": -99.0, "r²SCAN-D4": -101.3, "ωB97M(2)": -106.5, "CCSD(T)": -104.6}, {"member": "NbEt5 (X = Et)", "ωB97M-V": -97.2, "PBE0-D3(BJ)": -97.6, "r²SCAN-D4": -103.7, "ωB97M(2)": -102.1, "CCSD(T)": -101.2}, {"member": "NbF5 (X = F)", "ωB97M-V": 55.0, "PBE0-D3(BJ)": 52.5, "r²SCAN-D4": 63.0, "ωB97M(2)": 54.3, "CCSD(T)": 45.4}, {"member": "NbCl5 (X = Cl)", "ωB97M-V": 13.9, "PBE0-D3(BJ)": 22.3, "r²SCAN-D4": 25.2, "ωB97M(2)": 16.0, "CCSD(T)": 12.2}, {"member": "NbBr5 (X = Br)", "ωB97M-V": 16.7, "PBE0-D3(BJ)": 29.6, "r²SCAN-D4": 29.7, "ωB97M(2)": 27.1, "CCSD(T)": 20.4}, {"member": "NbI5 (X = I)", "ωB97M-V": 16.2, "PBE0-D3(BJ)": 34.5, "r²SCAN-D4": 29.5, "ωB97M(2)": 36.7, "CCSD(T)": 28.5}, {"member": "Nb(NMe2)5 (X = NMe2, dimethylamido)", "ωB97M-V": -1.9, "PBE0-D3(BJ)": -1.7, "r²SCAN-D4": -0.5, "ωB97M(2)": 1.2, "CCSD(T)": 2.7}, {"member": "Nb(NEtMe)5 (X = NEtMe, ethylmethylamido)", "ωB97M-V": -0.3, "PBE0-D3(BJ)": -3.6, "r²SCAN-D4": -2.4, "ωB97M(2)": 4.2}, {"member": "Nb(NEt2)5 (X = NEt2, diethylamido)", "ωB97M-V": -15.8, "PBE0-D3(BJ)": -18.2, "r²SCAN-D4": -19.2, "ωB97M(2)": -11.8}, {"member": "Nb(OMe)5 (X = OMe, methoxo)", "ωB97M-V": 47.1, "PBE0-D3(BJ)": 44.8, "r²SCAN-D4": 51.2, "ωB97M(2)": 49.5, "CCSD(T)": 47.1}, {"member": "Nb(OEt)5 (X = OEt, ethoxo)", "ωB97M-V": 50.2, "PBE0-D3(BJ)": 47.0, "r²SCAN-D4": 53.2, "ωB97M(2)": 53.3, "CCSD(T)": 51.5}, {"member": "Nb(OiPr)5 (X = OiPr, isopropoxo)", "ωB97M-V": 51.2, "PBE0-D3(BJ)": 49.0, "r²SCAN-D4": 52.4, "ωB97M(2)": 53.9}, {"member": "Nb(OtBu)5 (X = OtBu, tert-butoxo)", "ωB97M-V": 43.3, "PBE0-D3(BJ)": 40.3, "r²SCAN-D4": 41.7, "ωB97M(2)": 43.6}], "agreement": {"margin": 4.0, "all methods": {"on_each_member's_sign": {"agree": 12, "disagree": 0, "too_close_to_tell": 2}, "on_each_pair's_order": {"agree": 79, "disagree": 1, "too_close_to_tell": 11}}, "PBE0-D3(BJ) against ωB97M-V": {"on_each_member's_sign": {"agree": 12, "disagree": 0, "too_close_to_tell": 2}, "on_each_pair's_order": {"agree": 82, "disagree": 0, "too_close_to_tell": 9}, "mean_difference": 1.67, "mean_absolute_difference_as_percent_of_the_mean_size": 10.3, "mean_absolute_difference_in_changes_between_members_as_percent_of_their_mean_size": 10.2}, "r²SCAN-D4 against ωB97M-V": {"on_each_member's_sign": {"agree": 12, "disagree": 0, "too_close_to_tell": 2}, "on_each_pair's_order": {"agree": 81, "disagree": 0, "too_close_to_tell": 10}, "mean_difference": 2.33, "mean_absolute_difference_as_percent_of_the_mean_size": 13.0, "mean_absolute_difference_in_changes_between_members_as_percent_of_their_mean_size": 12.6}, "ωB97M(2) against ωB97M-V": {"on_each_member's_sign": {"agree": 12, "disagree": 0, "too_close_to_tell": 2}, "on_each_pair's_order": {"agree": 82, "disagree": 0, "too_close_to_tell": 9}, "mean_difference": 2.49, "mean_absolute_difference_as_percent_of_the_mean_size": 11.0, "mean_absolute_difference_in_changes_between_members_as_percent_of_their_mean_size": 10.9}, "CCSD(T) against ωB97M-V": {"on_each_member's_sign": {"agree": 9, "disagree": 0, "too_close_to_tell": 1}, "on_each_pair's_order": {"agree": 38, "disagree": 1, "too_close_to_tell": 6}, "mean_difference": -0.31, "mean_absolute_difference_as_percent_of_the_mean_size": 8.7, "mean_absolute_difference_in_changes_between_members_as_percent_of_their_mean_size": 9.6}}}, {"quantity": "the saddle point's enthalpy over the separate reactants at 298 K, in kJ/mol", "methods_and_checks": ["Single points, in Gaussian bases, on PBE0-D3(BJ) structures, with shared vibrational and spin–orbit terms. CCSD(T) is in a triple-zeta basis, with MP2's correction to quadruple zeta. A member may never have been made. The check that follows covers only the members that are marked as within it. A check on 9 measured activation energies (of β-hydride elimination from alkyls of B, Al and Ga, and of the decay of SiH4, Si2H6 and GeH4) missed its marks, as only 5 gave a saddle in PBE0. With ωB97M-V added for such saddles, 9 of the same cases give one, and ωB97M-V is off by a mean of 10 kJ/mol (6.3%), and most on Si2H6, whose saddle lies under its products. Its changes between like molecules are 83% off, and too few are clear for a verdict. Any complex of the two reactants isn't calculated here. Where a Lewis acid meets a base such as NH3 or H2O, the barrier from their complex can be higher by 100 kJ/mol or more."], "members": [{"member": "NbH5 (X = H)", "note": "PBE0-D3(BJ) gave no saddle here that could be followed down to both sides, so for this barrier the structures and vibrations of the saddle and the reactants are ωB97M-V's. The saddle lies below the separate reactants, which first bind to each other.", "ωB97M-V": -42.0, "PBE0-D3(BJ)": -61.4, "r²SCAN-D4": -64.0, "ωB97M(2)": -50.8, "CCSD(T)": -49.0}, {"member": "NbMe5 (X = Me)", "ωB97M-V": 44.0, "PBE0-D3(BJ)": 37.7, "r²SCAN-D4": 33.6, "ωB97M(2)": 41.2, "CCSD(T)": 42.0}, {"member": "NbEt5 (X = Et)", "ωB97M-V": 53.1, "PBE0-D3(BJ)": 46.6, "r²SCAN-D4": 42.6, "ωB97M(2)": 52.2, "CCSD(T)": 51.9}, {"member": "NbCl5 (X = Cl)", "ωB97M-V": 29.1, "PBE0-D3(BJ)": 26.5, "r²SCAN-D4": 25.3, "ωB97M(2)": 29.6, "CCSD(T)": 27.7}, {"member": "NbBr5 (X = Br)", "ωB97M-V": 35.2, "PBE0-D3(BJ)": 30.2, "r²SCAN-D4": 27.7, "ωB97M(2)": 40.3, "CCSD(T)": 33.4}, {"member": "NbI5 (X = I)", "note": "PBE0-D3(BJ) gave no saddle here that could be followed down to both sides, so for this barrier the structures and vibrations of the saddle and the reactants are ωB97M-V's.", "ωB97M-V": 36.9, "PBE0-D3(BJ)": 31.0, "r²SCAN-D4": 26.7, "ωB97M(2)": 44.9, "CCSD(T)": 37.7}, {"member": "Nb(NMe2)5 (X = NMe2, dimethylamido)", "ωB97M-V": 27.9, "PBE0-D3(BJ)": 24.0, "r²SCAN-D4": 22.6, "ωB97M(2)": 21.9}, {"member": "Nb(NEtMe)5 (X = NEtMe, ethylmethylamido)", "ωB97M-V": 31.8, "PBE0-D3(BJ)": 29.3, "r²SCAN-D4": 24.7, "ωB97M(2)": 30.4}, {"member": "Nb(NEt2)5 (X = NEt2, diethylamido)", "ωB97M-V": 42.1, "PBE0-D3(BJ)": 42.5, "r²SCAN-D4": 35.3, "ωB97M(2)": 41.3}, {"member": "Nb(OMe)5 (X = OMe, methoxo)", "note": "In enthalpy the saddle lies below the separate products, so parting those takes more than this barrier.", "ωB97M-V": 12.4, "PBE0-D3(BJ)": 8.0, "r²SCAN-D4": 5.1, "ωB97M(2)": 13.7, "CCSD(T)": 9.2}, {"member": "Nb(OEt)5 (X = OEt, ethoxo)", "note": "In enthalpy the saddle lies below the separate products, so parting those takes more than this barrier.", "ωB97M-V": 17.5, "PBE0-D3(BJ)": 12.3, "r²SCAN-D4": 10.6, "ωB97M(2)": 19.5}, {"member": "Nb(OiPr)5 (X = OiPr, isopropoxo)", "note": "In enthalpy the saddle lies below the separate products, so parting those takes more than this barrier.", "ωB97M-V": 12.5, "PBE0-D3(BJ)": 10.1, "r²SCAN-D4": 7.0, "ωB97M(2)": 14.7}, {"member": "Nb(OtBu)5 (X = OtBu, tert-butoxo)", "note": "In enthalpy the saddle lies below the separate products, so parting those takes more than this barrier.", "ωB97M-V": 16.6, "PBE0-D3(BJ)": 13.5, "r²SCAN-D4": 12.5, "ωB97M(2)": 17.9}], "agreement": {"margin": 4.0, "all methods": {"on_each_member's_sign": {"agree": 13, "disagree": 0}, "on_each_pair's_order": {"agree": 59, "disagree": 0, "too_close_to_tell": 19}}, "PBE0-D3(BJ) against ωB97M-V": {"on_each_member's_sign": {"agree": 13, "disagree": 0}, "on_each_pair's_order": {"agree": 66, "disagree": 0, "too_close_to_tell": 12}, "mean_difference": -5.14, "mean_absolute_difference_as_percent_of_the_mean_size": 16.9, "mean_absolute_difference_in_changes_between_members_as_percent_of_their_mean_size": 17.9}, "r²SCAN-D4 against ωB97M-V": {"on_each_member's_sign": {"agree": 13, "disagree": 0}, "on_each_pair's_order": {"agree": 66, "disagree": 0, "too_close_to_tell": 12}, "mean_difference": -8.26, "mean_absolute_difference_as_percent_of_the_mean_size": 26.8, "mean_absolute_difference_in_changes_between_members_as_percent_of_their_mean_size": 18.7}, "ωB97M(2) against ωB97M-V": {"on_each_member's_sign": {"agree": 13, "disagree": 0}, "on_each_pair's_order": {"agree": 63, "disagree": 0, "too_close_to_tell": 15}, "mean_difference": -0.0231, "mean_absolute_difference_as_percent_of_the_mean_size": 10.2, "mean_absolute_difference_in_changes_between_members_as_percent_of_their_mean_size": 20.4}, "CCSD(T) against ωB97M-V": {"on_each_member's_sign": {"agree": 7, "disagree": 0}, "on_each_pair's_order": {"agree": 20, "disagree": 0, "too_close_to_tell": 1}, "mean_difference": -2.26, "mean_absolute_difference_as_percent_of_the_mean_size": 6.9, "mean_absolute_difference_in_changes_between_members_as_percent_of_their_mean_size": 7.9}}}]}